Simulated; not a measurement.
{"material": "amorphous B₂Si₂O₇ on SiGe", "family": "amorphous insulators on silicon, germanium and other cubic channels", "design": {"channel": "SiGe", "host": "B", "guest": "Si", "share": 0.5, "nitrogen": 0}, "what": "one periodic stack of amorphous B₂Si₂O₇ and SiGe(001), with two interfaces", "formula": "B26Ge44O107Si70", "method": "A stack is periodic, with two abrupt interfaces on SiGe(001), and has no native oxide, interlayer, hydrogen or fixed charge. The insulator has just enough extra anions to take the electrons of the faces' cut bonds. The channel is an unstrained, ordered cell of eight atoms, and not a random alloy. The insulator was melted and quenched between the faces by the learned potential PET-MAD, with every mass set to 25 u, under restraints that keep the channel whole, its back bonds free of anions, the anions apart and the film unpolarised. Then r²SCAN relaxed it for up to about eight steps at one k-point, with the channel's inner planes held, and lined up the two sides by the potentials at their atoms. The insulator's edges are medians over 6 cells of the glass alone, which PET-MAD quenched and r²SCAN relaxed. They are from PBE0 with 1/ε∞ of exact exchange, in one snapshot of PET-MAD's zero-point and 300 K vibrations. The channel's edges are HSE06's at r²SCAN's lattice, with the valence edge raised as spin–orbit coupling raises r²SCAN's. The code is our DFT code, but for the channel's lattice and spin–orbit shift and the glass's ε∞, which are VASP's.", "check_against_measurements": {"summary": "This method failed its check, against internal photoemission from one group on 12 channels and photoemission from seven groups on silicon. Between channels, a change in the insulator's conduction edge over the channel's valence edge was 0.68 eV off (root mean square), where 0.5 was allowed and predicting no change gives 0.70. A change of insulator was 0.69 eV off for electrons, against 0.64, and 0.87 for holes, against 0.92. Without silica, both were about twice as far off as predicting no change. Against internal photoemission, the conduction edges of insulators other than silica lay 0.5 eV too low on silicon, on average, and 0.5 eV too high on germanium. Barriers for holes were 0.7 eV too high on average, and Al₂O₃'s and HfO₂'s on silicon 0.9 to 2.3 eV too high. Nine of the alloy channels weren't compared, SiGe among them. The channel's gap, which the barrier for electrons subtracts, is unchecked, as are the density, the permittivity and the bonds.", "properties": {}}, "caveats": ["The potential feels no long-range field, and it sets where the ions near the interface end up, and so the interface's dipole. Melting eight pairs again in r²SCAN moved their mean barriers by up to 0.7 eV, and the standard errors leave that out.", "A stack has a gap if r²SCAN gives it over 0.3 eV at its one k-point. The others are averaged in, and the mean is unsound if they are the majority.", "By our own rule, a cell is partly crystallised if its cations' strongest Bragg peak is over half a perfect crystal's. Glassy ones have 0.15 to 0.4 of it, and some lie between.", "The hybrid's gaps of these glasses can miss those of real films by about 2 eV either way. Silica's is 9.9 eV against a measured 8.9 (Afanas'ev and Stesmans, 2000)."], "this_stack": {"electron_barrier_ev": 2.88, "hole_barrier_ev": 6.665, "r2scan_gap_at_one_k_point_ev": 0.038}, "mean_of_all_stacks": {"electron_barrier_ev": 4.119, "hole_barrier_ev": 5.427, "percent_with_a_gap": 90.0}, "partly_crystallised": false, "strongest_bragg_peak_of_the_cations": 0.159, "mean_atom_of_the_channel_faces": {"bonds_to_insulator_anions": 2.062, "bonds_to_insulator_cations": 0.0, "bonds_along_the_face": 0.0, "share_with_under_four_bonds": 0.062}, "largest_force_left_ev_angstrom": 0.073, "quench_ps": 13.8, "structure_from_learned_potential": {"lattice_angstrom": [[11.106, 0.0, 0.0], [0.0, 11.106, 0.0], [0.0, 0.0, 32.938]], "sites_fractional": [["Si", 0.9741, 0.9628, 0.4279], ["Ge", 0.2567, 0.2688, 0.4131], ["Si", 0.036, 0.5232, 0.4436], ["Ge", 0.2331, 0.7302, 0.4201], ["Si", 0.5286, 0.0259, 0.4256], ["Ge", 0.7317, 0.2355, 0.4203], ["Si", 0.4692, 0.474, 0.4238], ["Ge", 0.7738, 0.7525, 0.4186], ["Si", 0.1064, 0.3924, 0.3804], ["Ge", 0.3835, 0.1191, 0.3799], ["Si", 0.1117, 0.87, 0.381], ["Ge", 0.3825, 0.623, 0.38], ["Si", 0.6155, 0.3766, 0.3805], ["Ge", 0.8851, 0.1193, 0.3836], ["Si", 0.623, 0.8756, 0.3829], ["Ge", 0.8965, 0.6093, 0.3793], ["Si", 0.0019, 0.2508, 0.3392], ["Ge", 0.2445, 0.9968, 0.3395], ["Si", 0.0011, 0.7467, 0.3363], ["Ge", 0.2454, 0.502, 0.3378], ["Si", 0.5017, 0.249, 0.3371], ["Ge", 0.7489, 0.0008, 0.3393], ["Si", 0.505, 0.7518, 0.3388], ["Ge", 0.747, 0.5006, 0.3388], ["Si", 0.1223, 0.125, 0.295], ["Ge", 0.3778, 0.375, 0.295], ["Si", 0.1223, 0.625, 0.295], ["Ge", 0.3778, 0.875, 0.295], ["Si", 0.6223, 0.125, 0.295], ["Ge", 0.8778, 0.375, 0.295], ["Si", 0.6223, 0.625, 0.295], ["Ge", 0.8778, 0.875, 0.295], ["Si", 0.0027, 0.0, 0.2529], ["Ge", 0.2472, 0.25, 0.2529], ["Si", 0.0027, 0.5, 0.2529], ["Ge", 0.2472, 0.75, 0.2529], ["Si", 0.5027, 0.0, 0.2529], ["Ge", 0.7472, 0.25, 0.2529], ["Si", 0.5027, 0.5, 0.2529], ["Ge", 0.7472, 0.75, 0.2529], ["Si", 0.1223, 0.375, 0.2107], ["Ge", 0.3778, 0.125, 0.2107], ["Si", 0.1223, 0.875, 0.2107], ["Ge", 0.3778, 0.625, 0.2107], ["Si", 0.6223, 0.375, 0.2107], ["Ge", 0.8778, 0.125, 0.2107], ["Si", 0.6223, 0.875, 0.2107], ["Ge", 0.8778, 0.625, 0.2107], ["Si", 0.0027, 0.25, 0.1686], ["Ge", 0.2472, 0.0, 0.1686], ["Si", 0.0027, 0.75, 0.1686], ["Ge", 0.2472, 0.5, 0.1686], ["Si", 0.5027, 0.25, 0.1686], ["Ge", 0.7472, 0.0, 0.1686], ["Si", 0.5027, 0.75, 0.1686], ["Ge", 0.7472, 0.5, 0.1686], ["Si", 0.1223, 0.125, 0.1264], ["Ge", 0.3778, 0.375, 0.1264], ["Si", 0.1223, 0.625, 0.1264], ["Ge", 0.3778, 0.875, 0.1264], ["Si", 0.6223, 0.125, 0.1264], ["Ge", 0.8778, 0.375, 0.1264], ["Si", 0.6223, 0.625, 0.1264], ["Ge", 0.8778, 0.875, 0.1264], ["Si", 0.0091, 0.9956, 0.0871], ["Ge", 0.2539, 0.2453, 0.084], ["Si", 0.0086, 0.4944, 0.0835], ["Ge", 0.2487, 0.7489, 0.0861], ["Si", 0.5051, 0.0014, 0.083], ["Ge", 0.7542, 0.2434, 0.0867], ["Si", 0.4969, 0.5024, 0.0843], ["Ge", 0.7541, 0.7461, 0.0828], ["Si", 0.1239, 0.3609, 0.0423], ["Ge", 0.3877, 0.13, 0.0397], ["Si", 0.1344, 0.8793, 0.0455], ["Ge", 0.3701, 0.6327, 0.0412], ["Si", 0.6313, 0.374, 0.0495], ["Ge", 0.8992, 0.1307, 0.0476], ["Si", 0.6273, 0.8779, 0.0416], ["Ge", 0.8996, 0.6269, 0.0402], ["Si", 0.0229, 0.2288, 0.9957], ["Ge", 0.2388, 0.0133, 0.9983], ["Si", 0.0047, 0.7803, 0.0003], ["Ge", 0.2178, 0.5128, 0.0005], ["Si", 0.5302, 0.2543, 0.003], ["Ge", 0.7932, 0.9839, 0.0071], ["Si", 0.5246, 0.7318, 0.0019], ["Ge", 0.7362, 0.5166, 0.0081], ["Si", 0.0858, 0.7481, 0.9083], ["O", 0.7809, 0.215, 0.7861], ["Si", 0.7007, 0.1361, 0.9379], ["O", 0.7956, 0.7572, 0.7135], ["O", 0.1524, 0.1811, 0.802], ["Si", 0.2686, 0.3538, 0.646], ["O", 0.3684, 0.3714, 0.4314], ["O", 0.3123, 0.3293, 0.5995], ["O", 0.4807, 0.7718, 0.9566], ["B", 0.5458, 0.4725, 0.7524], ["O", 0.3865, 0.7517, 0.7324], ["B", 0.5605, 0.2449, 0.6081], ["Si", 0.0692, 0.4836, 0.9183], ["O", 0.9706, 0.171, 0.6733], ["Si", 0.1804, 0.253, 0.9203], ["B", 0.9088, 0.6244, 0.6198], ["O", 0.5718, 0.6379, 0.5586], ["B", 0.8447, 0.7845, 0.8875], ["Si", 0.8393, 0.3655, 0.9427], ["O", 0.1232, 0.6745, 0.7969], ["B", 0.7638, 0.5296, 0.7812], ["O", 0.2265, 0.1438, 0.8917], ["B", 0.0899, 0.1869, 0.6651], ["O", 0.1274, 0.0416, 0.5348], ["B", 0.5987, 0.467, 0.6285], ["O", 0.9995, 0.2731, 0.7645], ["O", 0.0773, 0.7573, 0.9579], ["O", 0.7279, 0.6689, 0.4633], ["O", 0.269, 0.8827, 0.6753], ["Si", 0.329, 0.8601, 0.8743], ["O", 0.5078, 0.957, 0.7742], ["O", 0.3313, 0.8695, 0.8249], ["O", 0.3318, 0.2446, 0.7506], ["B", 0.0791, 0.7471, 0.7653], ["O", 0.6371, 0.4874, 0.7867], ["O", 0.9273, 0.5942, 0.4668], ["O", 0.7463, 0.4689, 0.9572], ["O", 0.5928, 0.9476, 0.674], ["O", 0.6277, 0.1238, 0.4407], ["O", 0.7301, 0.7997, 0.6474], ["O", 0.5304, 0.3611, 0.7393], ["O", 0.1324, 0.8212, 0.5621], ["Si", 0.1862, 0.9648, 0.645], ["O", 0.1502, 0.6126, 0.4444], ["O", 0.3301, 0.5832, 0.8067], ["O", 0.6032, 0.6662, 0.9098], ["O", 0.4956, 0.7722, 0.5026], ["B", 0.7683, 0.3703, 0.497], ["O", 0.7395, 0.133, 0.6749], ["O", 0.5518, 0.3347, 0.5017], ["O", 0.7738, 0.8823, 0.8923], ["O", 0.3728, 0.9886, 0.8923], ["B", 0.6152, 0.8401, 0.6551], ["O", 0.3689, 0.3069, 0.6774], ["O", 0.5199, 0.1486, 0.708], ["O", 0.8858, 0.8596, 0.9926], ["O", 0.5487, 0.137, 0.6277], ["O", 0.77, 0.4922, 0.5017], ["Si", 0.8594, 0.3087, 0.7586], ["O", 0.7999, 0.0501, 0.9582], ["O", 0.0123, 0.1871, 0.5013], ["B", 0.4763, 0.6644, 0.631], ["O", 0.5484, 0.7307, 0.7816], ["O", 0.4226, 0.7568, 0.8878], ["O", 0.2549, 0.497, 0.6527], ["B", 0.6128, 0.4567, 0.8294], ["O", 0.3879, 0.4431, 0.5298], ["Si", 0.391, 0.8692, 0.4898], ["B", 0.5016, 0.731, 0.9177], ["O", 0.7622, 0.2588, 0.9206], ["Si", 0.2455, 0.595, 0.6165], ["B", 0.8196, 0.437, 0.6198], ["O", 0.7136, 0.4993, 0.6195], ["O", 0.2065, 0.2192, 0.4616], ["O", 0.0876, 0.5081, 0.9671], ["O", 0.4357, 0.1903, 0.8827], ["O", 0.1368, 0.2964, 0.6559], ["O", 0.2943, 0.2827, 0.9503], ["Si", 0.6935, 0.9771, 0.8675], ["O", 0.5547, 0.353, 0.8353], ["O", 0.6065, 0.161, 0.9751], ["O", 0.3236, 0.5184, 0.9591], ["O", 0.3666, 0.6737, 0.6128], ["O", 0.5999, 0.893, 0.8421], ["B", 0.4747, 0.4303, 0.5011], ["O", 0.8228, 0.3194, 0.712], ["O", 0.8463, 0.4441, 0.7776], ["B", 0.8039, 0.7378, 0.6724], ["O", 0.7409, 0.8723, 0.7794], ["Si", 0.2741, 0.8395, 0.7215], ["Si", 0.601, 0.863, 0.7937], ["Si", 0.2124, 0.943, 0.5564], ["O", 0.0971, 0.6082, 0.8951], ["O", 0.9556, 0.1264, 0.8162], ["O", 0.8986, 0.3132, 0.9845], ["B", 0.3452, 0.1067, 0.8875], ["O", 0.7964, 0.3165, 0.4612], ["B", 0.0585, 0.0724, 0.5021], ["Si", 0.0624, 0.7824, 0.6032], ["O", 0.6254, 0.6295, 0.0005], ["O", 0.2521, 0.9875, 0.6017], ["O", 0.881, 0.6515, 0.6598], ["O", 0.9181, 0.505, 0.61], ["B", 0.0353, 0.1934, 0.7937], ["O", 0.5588, 0.2445, 0.567], ["O", 0.5199, 0.7704, 0.6458], ["O", 0.0587, 0.8977, 0.6342], ["Si", 0.4328, 0.3204, 0.8605], ["O", 0.8283, 0.3195, 0.6318], ["B", 0.4735, 0.6876, 0.7519], ["Si", 0.6, 0.0918, 0.6709], ["Si", 0.8408, 0.2358, 0.6713], ["Si", 0.4371, 0.2643, 0.7172], ["O", 0.3342, 0.9213, 0.5311], ["B", 0.6162, 0.2919, 0.5346], ["O", 0.7634, 0.0641, 0.8366], ["O", 0.6347, 0.0629, 0.9017], ["O", 0.966, 0.7916, 0.7703], ["O", 0.2156, 0.5277, 0.5741], ["O", 0.0644, 0.2209, 0.9467], ["O", 0.1377, 0.6833, 0.6287], ["O", 0.7854, 0.6459, 0.7835], ["Si", 0.1145, 0.2883, 0.492], ["O", 0.4928, 0.5711, 0.7383], ["O", 0.1976, 0.8252, 0.8915], ["O", 0.0394, 0.9939, 0.4708], ["O", 0.1555, 0.3811, 0.8978], ["O", 0.424, 0.4186, 0.8965], ["O", 0.9336, 0.4314, 0.9125], ["Si", 0.3705, 0.9681, 0.7905], ["O", 0.5681, 0.3477, 0.6308], ["O", 0.0556, 0.4079, 0.4731], ["O", 0.2884, 0.8064, 0.4636], ["O", 0.4622, 0.9737, 0.4657], ["O", 0.9648, 0.8026, 0.8894], ["Si", 0.8262, 0.7687, 0.7602], ["B", 0.2308, 0.6275, 0.8012], ["O", 0.5196, 0.5523, 0.641], ["B", 0.6846, 0.6257, 0.8825], ["O", 0.4947, 0.3648, 0.9729], ["O", 0.1484, 0.7713, 0.7329], ["O", 0.7985, 0.6713, 0.8805], ["O", 0.3613, 0.0982, 0.8115], ["O", 0.7376, 0.3029, 0.5315], ["B", 0.8326, 0.1339, 0.8127], ["B", 0.8078, 0.5841, 0.477], ["O", 0.6606, 0.529, 0.8572], ["O", 0.8665, 0.8712, 0.4397], ["O", 0.2812, 0.9543, 0.7522], ["O", 0.9362, 0.7165, 0.5936], ["B", 0.5355, 0.7002, 0.5305], ["O", 0.1818, 0.3234, 0.5337], ["O", 0.4923, 0.5158, 0.471], ["Si", 0.3848, 0.3969, 0.9431], ["Si", 0.2902, 0.217, 0.7961], ["Si", 0.2765, 0.4037, 0.5581], ["O", 0.3255, 0.3229, 0.8276], ["O", 0.1647, 0.0894, 0.6687], ["O", 0.1128, 0.1128, 0.0092]]}, "structure_after_r2scan": {"lattice_angstrom": [[11.106, 0.0, 0.0], [0.0, 11.106, 0.0], [0.0, 0.0, 32.938]], "sites_fractional": [["Si", 0.9759, 0.9615, 0.4242], ["Ge", 0.2617, 0.2635, 0.4129], ["Si", 0.053, 0.504, 0.4397], ["Ge", 0.2345, 0.731, 0.418], ["Si", 0.5296, 0.0231, 0.4218], ["Ge", 0.7322, 0.2329, 0.4181], ["Si", 0.469, 0.4774, 0.4208], ["Ge", 0.7774, 0.7515, 0.4155], ["Si", 0.1092, 0.3859, 0.3807], ["Ge", 0.3847, 0.1179, 0.3779], ["Si", 0.1155, 0.8702, 0.3797], ["Ge", 0.3832, 0.6265, 0.3785], ["Si", 0.6181, 0.3775, 0.3805], ["Ge", 0.8847, 0.1188, 0.3827], ["Si", 0.6251, 0.8723, 0.3815], ["Ge", 0.8927, 0.6148, 0.3735], ["Si", 0.0, 0.25, 0.3386], ["Ge", 0.2454, 0.9965, 0.338], ["Si", 0.0041, 0.7503, 0.3345], ["Ge", 0.2452, 0.5012, 0.3377], ["Si", 0.5027, 0.2509, 0.3366], ["Ge", 0.7494, 0.9996, 0.3384], ["Si", 0.5054, 0.7526, 0.3373], ["Ge", 0.7449, 0.4983, 0.3369], ["Si", 0.1223, 0.125, 0.295], ["Ge", 0.3778, 0.375, 0.295], ["Si", 0.1223, 0.625, 0.295], ["Ge", 0.3778, 0.875, 0.295], ["Si", 0.6223, 0.125, 0.295], ["Ge", 0.8778, 0.375, 0.295], ["Si", 0.6223, 0.625, 0.295], ["Ge", 0.8778, 0.875, 0.295], ["Si", 0.0027, 0.0, 0.2529], ["Ge", 0.2472, 0.25, 0.2529], ["Si", 0.0027, 0.5, 0.2529], ["Ge", 0.2472, 0.75, 0.2529], ["Si", 0.5027, 0.0, 0.2529], ["Ge", 0.7472, 0.25, 0.2529], ["Si", 0.5027, 0.5, 0.2529], ["Ge", 0.7472, 0.75, 0.2529], ["Si", 0.1223, 0.375, 0.2107], ["Ge", 0.3778, 0.125, 0.2107], ["Si", 0.1223, 0.875, 0.2107], ["Ge", 0.3778, 0.625, 0.2107], ["Si", 0.6223, 0.375, 0.2107], ["Ge", 0.8778, 0.125, 0.2107], ["Si", 0.6223, 0.875, 0.2107], ["Ge", 0.8778, 0.625, 0.2107], ["Si", 0.0027, 0.25, 0.1686], ["Ge", 0.2472, 0.0, 0.1686], ["Si", 0.0027, 0.75, 0.1686], ["Ge", 0.2472, 0.5, 0.1686], ["Si", 0.5027, 0.25, 0.1686], ["Ge", 0.7472, 0.0, 0.1686], ["Si", 0.5027, 0.75, 0.1686], ["Ge", 0.7472, 0.5, 0.1686], ["Si", 0.1223, 0.125, 0.1264], ["Ge", 0.3778, 0.375, 0.1264], ["Si", 0.1223, 0.625, 0.1264], ["Ge", 0.3778, 0.875, 0.1264], ["Si", 0.6223, 0.125, 0.1264], ["Ge", 0.8778, 0.375, 0.1264], ["Si", 0.6223, 0.625, 0.1264], ["Ge", 0.8778, 0.875, 0.1264], ["Si", 0.0034, 0.0004, 0.087], ["Ge", 0.2504, 0.2483, 0.0834], ["Si", 0.0054, 0.4948, 0.0826], ["Ge", 0.2487, 0.7489, 0.0864], ["Si", 0.5034, 0.0022, 0.0828], ["Ge", 0.7521, 0.2452, 0.0861], ["Si", 0.4947, 0.5016, 0.0831], ["Ge", 0.7513, 0.7467, 0.0827], ["Si", 0.1171, 0.3583, 0.0401], ["Ge", 0.3868, 0.1325, 0.0388], ["Si", 0.1244, 0.8746, 0.0474], ["Ge", 0.3652, 0.6329, 0.0394], ["Si", 0.6272, 0.3711, 0.0468], ["Ge", 0.8896, 0.1275, 0.0447], ["Si", 0.622, 0.8753, 0.0408], ["Ge", 0.8898, 0.6233, 0.0388], ["Si", 0.0139, 0.2275, 0.994], ["Ge", 0.2312, 0.0115, 0.004], ["Si", 0.9949, 0.7789, 0.002], ["Ge", 0.2092, 0.5125, 0.9994], ["Si", 0.5246, 0.2546, 0.9991], ["Ge", 0.7838, 0.9783, 0.0051], ["Si", 0.5191, 0.732, 0.0005], ["Ge", 0.7258, 0.5159, 0.0052], ["Si", 0.0771, 0.7491, 0.9117], ["O", 0.7528, 0.2579, 0.7734], ["Si", 0.6908, 0.1319, 0.9329], ["O", 0.7548, 0.7293, 0.7043], ["O", 0.1259, 0.2577, 0.793], ["Si", 0.2621, 0.369, 0.6468], ["O", 0.3689, 0.3746, 0.4267], ["O", 0.3152, 0.342, 0.6016], ["O", 0.4726, 0.7767, 0.9553], ["B", 0.5119, 0.4835, 0.7561], ["O", 0.3395, 0.7504, 0.7283], ["B", 0.5413, 0.2534, 0.6042], ["Si", 0.0551, 0.4854, 0.9177], ["O", 0.9572, 0.1858, 0.6635], ["Si", 0.1682, 0.2592, 0.9187], ["B", 0.8927, 0.6412, 0.6079], ["O", 0.5696, 0.6294, 0.5538], ["B", 0.8532, 0.8116, 0.8775], ["Si", 0.8296, 0.3622, 0.941], ["O", 0.0515, 0.7095, 0.7911], ["B", 0.7204, 0.5645, 0.7745], ["O", 0.2153, 0.1553, 0.8881], ["B", 0.078, 0.2015, 0.6582], ["O", 0.1411, 0.0417, 0.5291], ["B", 0.5857, 0.4716, 0.6275], ["O", 0.9677, 0.3315, 0.7548], ["O", 0.074, 0.7524, 0.9608], ["O", 0.7385, 0.6616, 0.4598], ["O", 0.2419, 0.8943, 0.6736], ["Si", 0.3181, 0.862, 0.8749], ["O", 0.4534, 0.9785, 0.7717], ["O", 0.3038, 0.8704, 0.8253], ["O", 0.3288, 0.2305, 0.7496], ["B", 0.0219, 0.7723, 0.7557], ["O", 0.6045, 0.5133, 0.7881], ["O", 0.9246, 0.5595, 0.4539], ["O", 0.7341, 0.4646, 0.9541], ["O", 0.5727, 0.9609, 0.6686], ["O", 0.6276, 0.1209, 0.4374], ["O", 0.7139, 0.8202, 0.6411], ["O", 0.5139, 0.372, 0.7417], ["O", 0.1373, 0.8228, 0.5561], ["Si", 0.1734, 0.9738, 0.6391], ["O", 0.1481, 0.6134, 0.4404], ["O", 0.2501, 0.6032, 0.8034], ["O", 0.6132, 0.7001, 0.9074], ["O", 0.5083, 0.7739, 0.4986], ["B", 0.769, 0.3624, 0.495], ["O", 0.7272, 0.1428, 0.6615], ["O", 0.5479, 0.3423, 0.4976], ["O", 0.8041, 0.9148, 0.8632], ["O", 0.3563, 0.9946, 0.8901], ["B", 0.5984, 0.8508, 0.6526], ["O", 0.358, 0.3248, 0.6799], ["O", 0.5213, 0.1672, 0.7036], ["O", 0.8816, 0.86, 0.9889], ["O", 0.5216, 0.145, 0.6228], ["O", 0.7734, 0.4847, 0.4982], ["Si", 0.8267, 0.3504, 0.7446], ["O", 0.7771, 0.0369, 0.9547], ["O", 0.0217, 0.1864, 0.4973], ["B", 0.4616, 0.6682, 0.6321], ["O", 0.5015, 0.7507, 0.7772], ["O", 0.4263, 0.7699, 0.8848], ["O", 0.2431, 0.5122, 0.6518], ["B", 0.6031, 0.4759, 0.8319], ["O", 0.3833, 0.4447, 0.5281], ["Si", 0.3973, 0.8658, 0.4869], ["B", 0.5027, 0.7476, 0.9163], ["O", 0.7592, 0.2531, 0.9175], ["Si", 0.2347, 0.6042, 0.6139], ["B", 0.8047, 0.4502, 0.6113], ["O", 0.6991, 0.5091, 0.6193], ["O", 0.2263, 0.2193, 0.4638], ["O", 0.0755, 0.5066, 0.9661], ["O", 0.4268, 0.1887, 0.8756], ["O", 0.1284, 0.3121, 0.6539], ["O", 0.2838, 0.2832, 0.9483], ["Si", 0.6926, 0.0001, 0.8528], ["O", 0.5558, 0.367, 0.8378], ["O", 0.5856, 0.1638, 0.9658], ["O", 0.3083, 0.5215, 0.9558], ["O", 0.3559, 0.685, 0.6117], ["O", 0.5919, 0.9139, 0.8311], ["B", 0.4683, 0.4362, 0.4986], ["O", 0.7999, 0.3374, 0.6974], ["O", 0.7949, 0.4895, 0.756], ["B", 0.7796, 0.7407, 0.6633], ["O", 0.6808, 0.8947, 0.7575], ["Si", 0.2304, 0.8423, 0.7187], ["Si", 0.5578, 0.8852, 0.7846], ["Si", 0.2211, 0.9427, 0.5521], ["O", 0.0737, 0.6126, 0.8944], ["O", 0.9298, 0.1809, 0.8056], ["O", 0.8874, 0.311, 0.9828], ["B", 0.3311, 0.1126, 0.8839], ["O", 0.8008, 0.3037, 0.4606], ["B", 0.0671, 0.0713, 0.4974], ["Si", 0.056, 0.7914, 0.5953], ["O", 0.6177, 0.629, 0.9937], ["O", 0.2536, 0.9864, 0.5982], ["O", 0.8651, 0.6684, 0.6478], ["O", 0.8938, 0.523, 0.5965], ["B", 0.0077, 0.2554, 0.7847], ["O", 0.543, 0.2571, 0.5633], ["O", 0.5096, 0.7681, 0.6499], ["O", 0.0478, 0.9096, 0.6247], ["Si", 0.4286, 0.3247, 0.8586], ["O", 0.8227, 0.3306, 0.6189], ["B", 0.4253, 0.6947, 0.7508], ["Si", 0.5863, 0.1046, 0.6645], ["Si", 0.8267, 0.2482, 0.6591], ["Si", 0.43, 0.2717, 0.7176], ["O", 0.3459, 0.9172, 0.5293], ["B", 0.607, 0.2979, 0.5313], ["O", 0.7344, 0.1007, 0.8201], ["O", 0.639, 0.0648, 0.8923], ["O", 0.9126, 0.8272, 0.7543], ["O", 0.2122, 0.5308, 0.5722], ["O", 0.0505, 0.2282, 0.9438], ["O", 0.1228, 0.6909, 0.6228], ["O", 0.7408, 0.6806, 0.7808], ["Si", 0.1298, 0.2847, 0.4934], ["O", 0.4434, 0.5731, 0.7426], ["O", 0.1954, 0.816, 0.8948], ["O", 0.0442, 0.9927, 0.4668], ["O", 0.1451, 0.3875, 0.896], ["O", 0.4114, 0.4176, 0.8952], ["O", 0.9215, 0.4304, 0.9102], ["Si", 0.3181, 0.9728, 0.7908], ["O", 0.5597, 0.3516, 0.6285], ["O", 0.0827, 0.4108, 0.4764], ["O", 0.2924, 0.7992, 0.463], ["O", 0.4603, 0.9719, 0.4616], ["O", 0.9638, 0.8214, 0.8937], ["Si", 0.7745, 0.7869, 0.7482], ["B", 0.1539, 0.6535, 0.7982], ["O", 0.5009, 0.5529, 0.6389], ["B", 0.6876, 0.6541, 0.8792], ["O", 0.481, 0.3702, 0.9723], ["O", 0.1002, 0.7765, 0.7243], ["O", 0.7983, 0.7008, 0.8726], ["O", 0.2865, 0.0992, 0.8116], ["O", 0.7288, 0.2997, 0.5294], ["B", 0.8061, 0.1785, 0.8003], ["B", 0.8123, 0.5685, 0.4706], ["O", 0.6563, 0.5516, 0.8568], ["O", 0.8699, 0.869, 0.4368], ["O", 0.228, 0.9468, 0.7532], ["O", 0.9296, 0.7314, 0.5824], ["B", 0.5408, 0.6968, 0.526], ["O", 0.1871, 0.3123, 0.5374], ["O", 0.4814, 0.5223, 0.4685], ["Si", 0.3716, 0.3995, 0.9422], ["Si", 0.2667, 0.2336, 0.7938], ["Si", 0.2769, 0.4059, 0.5584], ["O", 0.3311, 0.3327, 0.8222], ["O", 0.1513, 0.1032, 0.6592], ["O", 0.0991, 0.1011, 1.0]]}, "definitions": "The barrier for holes is the channel's valence edge less the insulator's, and that for electrons is the insulator's conduction edge less the channel's. By our own rule, the glass's valence edge passes over one filled level for every 20 anions, which in oxides usually puts it 0.2 to 0.7 eV under the highest, and with nitrogen can put it further. Its conduction edge passes over up to as many empty levels that are spread over fewer than ten atoms.", "run_times": ["r²SCAN and HSE06 on the channel's crystal in our DFT code (8 atoms): 40 s on 16 vCPUs (AMD EPYC).", "melt, quench and vibrations of the glass with PET-MAD, 6 runs (121 atoms): 1,122 to 1,188 s each on 4 vCPUs (Intel Xeon).", "r²SCAN relaxation of the glass in our DFT code, 6 runs (121 atoms): 136 to 361 s each on 16 vCPUs (AMD EPYC, Intel Xeon).", "levels of the glass in our DFT code, once with HSE06 and twice with dielectric-dependent PBE0, 6 runs (121 atoms): 180 to 384 s each on 16 vCPUs (AMD EPYC, Intel Xeon).", "melt and quench of the insulator on the channel with PET-MAD, 10 runs (247 atoms): 1,205 to 1,570 s each on 16 vCPUs (AMD EPYC, Intel Xeon).", "r²SCAN relaxation of the stack in our DFT code, 10 runs (247 atoms): 220 to 600 s each on 16 vCPUs (AMD EPYC, Intel Xeon)."]}